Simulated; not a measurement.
{"formula": "InRhSbO6", "space_group": "P-31c", "property": "Mössbauer parameters", "of": {"nucleus": "121Sb"}, "method": {"name": "r²SCAN", "program": "dft", "known_error": "In our tests its isomer shifts missed 16 measured ones by 0.5 mm/s on average, and its quadrupole couplings missed 83 measured ones of various elements, three of them Sb's, by 10% in the median."}, "notes": ["The parameters are for atoms at rest. Velocities are for the γ ray of 37.13 keV. The coupling is eQVzz, for the ground level's tabulated quadrupole moment Q of −543 mb (Stone, IAEA, INDC(NDS)-0833, 2021).", "The hyperfine field rests on the calculated magnetic order, leaves out its orbital and dipolar parts, and isn't given as a value. At Sb in Pd₂MnSb it was 15% too large (Phys. Rev. C 13, OSTI 7362589).", "The isomer shift is against InSb, from the density at the nucleus by a straight line that is fitted to the measured shifts of 16 sites. In our tests that line put InSb itself at +0.47 mm/s, and not at zero. How well it ranks similar crystals hasn't been tested.", "Spin–orbit coupling is left out, which can move the gradients at and beside In and Sb. In our tests it moved some heavy elements' by next to nothing, and Bi's in Bi₂Se₃ by over half.", "The gradients are those of the magnetic state, whose order, uneven filling of the orbitals or slight distortion can give a site a gradient or an asymmetry that the structure's symmetry forbids.", "The remaining notes are on the crystal's structure and ground state.", "Without a U, r²SCAN can turn an insulating oxide or halide with moments into a metal.", "The magnetic orders were compared without spin–orbit coupling, which is strong on Rh, and can change which is lowest.", "r²SCAN can give a metal moments that are too large, or that the real one lacks, and can choose the wrong order."], "caution": "The crystal's structure or ground state is in some doubt; see the notes after the results.", "structure": {"cell": {"a": 5.184, "c": 9.091}, "sites": [["In", "2b", 0, 0, 0], ["Rh", "2c", "1/3", "2/3", 0.25], ["Sb", "2d", "2/3", "1/3", 0.25], ["O", "12i", 0.0007, 0.352, 0.1333]], "relaxed_in": "r²SCAN", "starting_structure": "a calculated one from the Alexandria database"}, "values": {"sites": {"Sb": {"isomer_shift_mm_per_s": 7.04, "quadrupole_coupling_mm_per_s": -2.54, "Vzz_1e21_V_per_m2": 5.8, "asymmetry": 0, "Vzz_axis": "along c", "contact_hyperfine_field_T": null}}}, "ground_state": {"method": "r²SCAN", "program": "dft", "energy_above_hull_meV_per_atom": 79, "magnetic_order": "ferromagnetic"}, "notes_on_the_results": {"notes": ["At Sb the calculation gives a contact hyperfine field of −9.0 T, counted as positive along the crystal's net spin moment.", "By Löwdin's projections, Sb's valence shell holds 1.02 s and 1.74 p electrons, of which the p orbital along the axis of Vzz holds 0.56 electrons, and the two across it 0.59 each on average. These counts move charge from anions to cations, so they compare only between sites with like neighbours, and to about 0.03 electron. In our tests an imbalance of under 0.2 electron followed the gradient poorly. In a few test crystals an s electron was worth about −19 mm/s of shift, and a p electron +1.", "The remaining notes are on the crystal's structure and ground state.", "The Rh ions lie on a symmetry axis and, by a rough count from the net moment, may have their d level partly filled. Uniform strains that split it led to no clearly lower state, but no run started from a Jahn–Teller distortion that alternates from ion to ion. So r²SCAN could have missed a gap that needs such a distortion, or an order of the orbitals or charges."]}, "run_times": {"this_property": ["r²SCAN single point with electric field gradients, 2 runs (18 atoms, spin-polarised): 28 s (600 k-points) and 45 s (1,008 k-points) on 16 vCPUs (AMD EPYC).", "r²SCAN single point (18 atoms, 600 k-points, spin-polarised): 42 s on 16 vCPUs (AMD EPYC).", "Together these used 31 vCPU-minutes."]}}